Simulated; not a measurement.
{"formula": "Sr2FeIrO6", "space_group": "C2/m", "property": "magnetic ground state among collinear orders", "method": {"name": "r²SCAN+U (U = 2.5 eV on Fe)", "program": "dft", "known_error": "On oxides and halides with a U in our tests, it told rightly whether a magnet has a net moment or is an antiferromagnet in 158 of 184, missed measured ordered moments by 0.3 μB on average, and gave an order to 10 of 11 that really have none. Its competing phases and elements may have used one too. Put on one zero, their energies agreed within 0.13 meV per atom in nine of ten, but about one magnetic run in fifty ended in another state."}, "notes": ["The moments are spins alone, and a site's is that within a sphere whose radius is about 0.4 of its atom's shortest bond. That holds only a third to three quarters of a 4d or 5d ion's spin.", "A label such as O1 counts that element's sites, in the structure's order.", "The values with spin–orbit coupling rest on a further run, with no atom moved and the spins started along c. All the others leave it out.", "The magnetic orders were compared without spin–orbit coupling, which is strong on Ir, and can change which is lowest."], "caution": "Some of these results are doubtful; see the notes after them.", "structure": {"cell": {"a": 9.629, "b": 5.552, "c": 5.596, "beta": 125.49}, "sites": [["Sr", "4i", 0.2499, 0, 0.7483], ["Fe", "2a", 0, 0, 0], ["Ir", "2d", 0, 0.5, 0.5], ["O", "4i", 0.2526, 0, 0.2074], ["O", "8j", 0.0235, 0.2525, 0.2766]], "relaxed_in": "r²SCAN+U (U = 2.5 eV on Fe)", "starting_structure": "a calculated one from the Materials Project"}, "values": {"magnetic_order": "ferromagnetic", "kind_of_order_is_decided_in_this_method": true, "net_moment_μB_per_formula_unit": 7.0, "magnetisation_T": 0.67, "site_moments_μB": {"Fe": 3.92, "Ir": 0.94, "O1": 0.23, "O2": 0.23}, "spin_polarisation_at_fermi_level_percent": -100, "whole_band_gap_of_the_insulating_spin_eV": 2.86, "with_spin_orbit": {"sizes_of_spin_moments_μB": {"Fe": 3.93, "Ir": 0.84, "O": 0.21}, "net_spin_moment_μB_per_formula_unit": 6.78}, "without_it_on_the_same_k_points": {"sizes_of_spin_moments_μB": {"Fe": 3.92, "Ir": 0.94, "O": 0.23}, "net_spin_moment_μB_per_formula_unit": 7.0}, "list_of_orders": [{"order": "parallel spins", "energy_meV_per_magnetic_atom": 0}, {"order": "spins opposed in none of the Fe–Ir pairs at 3.92 Å, half at 3.94 Å and 2/5 of the Fe–Fe pairs at 5.56 Å", "energy_meV_per_magnetic_atom": 28}, {"order": "spins opposed in half of the Fe–Ir pairs at 3.92 Å, half at 3.94 Å and 2/5 of the Fe–Fe pairs at 5.56 Å", "energy_meV_per_magnetic_atom": 37}, {"order": "Fe opposed to Ir (spins opposed in all of the Fe–Ir pairs at 3.92 Å, all at 3.94 Å and none of the Fe–Fe pairs at 5.56 Å) (0.7 μB on Ir)", "energy_meV_per_magnetic_atom": 97}]}, "ground_state": {"method": "r²SCAN+U", "program": "dft", "energy_above_hull_meV_per_atom": 0}, "notes_on_the_results": {"notes": ["By their coarse meshes of k-points, the list's energies can be several meV off.", "The polarisation is averaged over about 0.1 eV, and is negative since it favours the minority spin.", "The crystal's relaxation began in space group P-1 with 10 atoms in the primitive cell, and ended within 0.03 Å of the higher symmetry of space group C2/m.", "The pairs that O bridges at over 140° are Fe–O–Ir at 3.92 Å (165°) and 3.94 Å (169 to 170°).", "This is the lowest state found from 11 collinear starts. The list's distances and energies, per Fe or Ir atom, are from rougher runs with fewer k-points, on the structure relaxed from parallel spins. With the two compared states relaxed and with the full k-points, the best other state of short period lies 29 meV per Fe or Ir atom higher. An order that turns over less often, as with two layers up and two down, lies closer to parallel spins, at +21 meV per Fe or Ir atom with the full k-points, but isn't counted as the best other state. The list leaves out further states, from +40 up.", "The electrons with a U may settle in several states, and this is the lowest that a search found in this cell.", "It is a half-metal, with its gap in the majority spin.", "The crystal comes out as a metal with its U, which suits insulators: a U favours moments, and an order of charges or orbitals that would open a gap can be missed."]}}